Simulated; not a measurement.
{"formula": "NiRuS4", "space_group": "P2_1/c", "property": "refractive index and optical absorption", "method": {"name": "r²SCAN by independent particles, moved to HSE06's gap, without excitons, local fields, phonons or spin–orbit coupling", "program": "dft", "known_error": "We have no test on magnets, and in our tests on 54 other crystals with direct gaps over 1.2 eV, it missed the refractive index measured below the gap by 3% on average."}, "notes": ["HSE06 can open a false gap in a magnetic chalcogenide, pnictide or intermetallic compound of V, Cr, Fe, Co or Ni that is really a metal, or make a real gap far too wide: in one of our tests three times the measured one.", "The onsets share the error of HSE06's gap. In our tests on 44 magnetic insulators of 3d metals, HSE06 missed the measured gap, mostly an edge of absorption, by 0.7 eV on average, and was usually too wide.", "The remaining notes are on the crystal's structure and ground state.", "r²SCAN's large moments can open a gap in a chalcogenide or pnictide of Fe, Co or Ni that is really a metal, as FeSe is, though a real gap may also be over twice as wide.", "r²SCAN can choose the wrong magnetic order, or give one to a crystal that really has none."], "caution": "Some of these results are doubtful; see the notes after them.", "values": {"refractive_index_at_long_wavelengths": 3.35, "electronic_permittivity": 11.2, "refractive_index_at_589_nm": 3.99, "refractive_index_at_589_nm_by_polarisation": {"at 22° from a": 3.79, "at 43° from b": 3.98, "at 49° from c": 4.18}, "birefringence_at_long_wavelengths": 0.109, "birefringence_at_589_nm": 0.389, "abbe_number": null, "onset_of_direct_absorption_at_1_per_μm_eV": 2.08, "onset_above_band_gap_eV": 0.44, "onset_of_direct_absorption_at_10_per_μm_eV": 2.38, "direct_absorption_at_589_nm_per_μm": 1.3, "efficiency_of_an_ideal_solar_cell_0.5_μm_thick_by_direct_absorption_percent": 18.7}, "structure": {"cell": {"a": 5.663, "b": 5.66, "c": 5.662, "beta": 89.88}, "sites": [["Ni", "2a", 0, 0, 0], ["Ru", "2d", 0.5, 0, 0.5], ["S", "4e", 0.1103, 0.1055, 0.604], ["S", "4e", 0.396, 0.6114, 0.6122]], "relaxed_in": "r²SCAN", "starting_structure": "a calculated one from the Materials Project"}, "ground_state": {"method": "r²SCAN", "program": "dft", "energy_above_hull_meV_per_atom": 14, "magnetic_order": "antiferromagnetic"}, "notes_on_the_results": {"notes": ["Every transition is moved up by 1.27 eV, which makes the least direct gap 1.82 eV, as in HSE06. The band gap in HSE06 is 1.64 eV, and without phonons nothing is absorbed between the two.", "The transition across r²SCAN's least direct gap is weak: its Kane energy 2|p|²/m is 0.07 eV, as a mean over polarisations. The first transition at that point whose mean Kane energy is 1 eV or more lies 2.47 eV higher.", "Some polarisation reaches 1 per μm at 1.85 eV, and at 2.27 eV all of them do, a spread of 0.42 eV. The first polarisation lies at 31° from c and the last at 15° from a, 60° apart.", "Up to 9 eV, the mean ε₂, smoothed by 0.1 eV, has peaks of 8.9 at 2.8 eV, 13 at 4.9 eV and 8.5 at 8.3 eV.", "Light of 589 nm lies above the direct gap, so the index there is the real part of a complex one, which we haven't tested and which can change fast with the wavelength. The mean index rises by 0.5640 from 656 to 486 nm, for an Abbe number of 5.3, which doesn't count, since the crystal absorbs at or near those wavelengths.", "Sunlight (AM1.5G) offers 24.4 mA/cm² above the band gap of 1.64 eV, of which a film 500 nm thick on a mirror, with no reflection at its front, absorbs 15.2 by direct transitions. With only the radiative loss of a perfect absorber with that gap, a film's efficiency would be 18.7%. That is as uncertain as the absorption near the edge.", "The shift exceeds the gap that it corrects, so the strength of the absorption near the edge is uncertain. Where that absorption is strong, the index is uncertain too, even at long wavelengths. In a magnet one shift for all transitions is crude, and those within an ion's own shell, which colour many such crystals, are missing. Its magnetic order, with its orbitals, has less symmetry than the given structure, and so adds to any difference between polarisations. Domains, or warmth, would average that part out."]}, "run_times": {"this_property": ["HSE06 single point with band energies (24 atoms, 3×3×3 k-mesh, bands at 8 k-points, spin-polarised): 67 s on 16 vCPUs (AMD EPYC).", "r²SCAN single point with independent-particle optics (24 atoms, 5×5×5 k-mesh, 232 bands, k·p interpolation between the k-points, spin-polarised): 2.7 min on 16 vCPUs (AMD EPYC).", "r²SCAN single point with independent-particle optics (24 atoms, 5×5×5 k-mesh, 1 k-point for the optics, 72 empty bands, spin-polarised): 57 s on 16 vCPUs (AMD EPYC).", "Together these used 76 vCPU-minutes."]}}